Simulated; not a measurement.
{"material": "amorphous Y₅₅Zr₂₅Al₂₀ oxide", "family": "amorphous high-κ oxides", "design": {"base": "Y", "second": "Zr", "second_percent": 25, "third": "Al", "third_percent": 20, "fourth": null, "fourth_percent": 0, "nitrogen": 0}, "nominal_atomic_percent": {"Al": 7.62, "O": 61.9, "Y": 20.95, "Zr": 9.52}, "method": "The learned potential PET-MAD-S 1.6 cooled 6 melts of about 98 atoms (starting temperature 3900 to 4100 K) at 87 to 260 K/ps, with its pressure corrected to DFT's, to 45% of their starting temperature, and then to 300 K in a few ps. r²SCAN+rVV10 then relaxed each glass's atoms and volume at 0 K. Springs kept the hot anions from pairing. So fast a quench leaves more disorder than a real glass has, and the composition may really crystallise or unmix. VASP then calculated the cells in r²SCAN+rVV10 at one k-point, without spin. A cell counts as relaxed if no force is over 0.15 eV/Å. A learned potential proposes how the ions follow a strain or a field, and directions in which it slides are pinned. That can leave one cell's modulus a fifth too high. The moduli are Voigt's averages, an upper bound. Neighbours are counted within 1.32 times the cation's usual distance to its three nearest anions, and their means are over the cations. The mean bond length averages each kind of bond's median. The formation energy is from the elements' crystals and molecules, whose runs had their own cutoff and k-meshes, with no correction. The electrons' responses are plain r²SCAN's. The spectrum is of independent electrons on a finer mesh, with the empty bands raised by HSE06's shift. Tauc's line is fitted where α is 30,000 to 200,000 per cm, and no gap is given where it ends well below the cells' lowest transitions. The index is at 633 nm, from ε∞ in a finite field, with that spectrum's dispersion.", "check_against_measurements": {"summary": "Against measurements on dense films and bulk glasses of oxides and oxynitrides, this method's mean error, and its root-mean-square error in a change, were: density 1% low and 5% (45 cases); Young's modulus 18% low and 21% (29 cases); index 1% high and 3% (34 cases); dielectric constant κ 3% low and 37% (76 cases); Tauc gap 13% low and 23% (31 cases, and 1 with no value). Over amorphous materials of all sorts, they were 1% high and 2% for 50 bond lengths, and 1% high and 13% for 53 coordination numbers. No formation energy or thermal conductivity was compared.", "properties": {"density": {"bar": "met", "least_change_taken_as_resolved": "12%"}, "Young's modulus": {"bar": "missed, with an error in a change of 21% (23% among films), against a bar of 11% and 64% for predicting no change", "least_change_taken_as_resolved": "26%"}, "refractive index": {"bar": "missed, with an error in a change of 4.1% among films, against a bar of 3.5% and 19% for predicting no change", "least_change_taken_as_resolved": "7%"}, "dielectric constant κ": {"bar": "missed, with an error in a change of 37% (45% among films), against a bar of 15% and 90% for predicting no change", "least_change_taken_as_resolved": "57%"}, "Tauc gap": {"bar": "missed, with an error in a change of 23%, against a bar of 9% and 39% for predicting no change", "least_change_taken_as_resolved": "26%"}, "mean bond length": {"bar": "missed, with an error in a change of 2.7% among films, against a bar of 2% and 22% for predicting no change", "least_change_taken_as_resolved": "4%"}, "mean coordination number": {"bar": "missed, with an error in a change of 13% (15% among films), against a bar of 10% and 69% for predicting no change", "least_change_taken_as_resolved": "17%"}}}, "density_g_per_cm3": {"mean": 4.93, "standard_error": 0.065, "cells": 6}, "youngs_modulus_gpa": {"mean": 129.068, "standard_error": 7.718, "cells": 6}, "refractive_index": {"mean": 1.97, "standard_error": 0.013, "cells": 4}, "static_dielectric_constant": {"mean": 17.241, "standard_error": 0.535, "cells": 4}, "tauc_gap_ev": {"mean": 5.342, "standard_error": 0.081, "cells": 4}, "mean_coordination": {"mean": 6.022, "standard_error": 0.082, "cells": 6}, "mean_bond_length_angstrom": {"mean": 2.183, "standard_error": 0.007, "cells": 6}, "formation_energy_ev_per_atom": {"mean": -3.678, "standard_error": 0.01, "cells": 6}, "reuss_lower_bound_on_youngs_modulus_gpa": 113.526, "neighbours": {"Al": {"O": {"number": 4.467, "median_distance_angstrom": 1.804}}, "O": {"Al": {"number": 0.552, "median_distance_angstrom": 1.804}, "Y": {"number": 2.217, "median_distance_angstrom": 2.309}, "Zr": {"number": 0.937, "median_distance_angstrom": 2.111}}, "Y": {"O": {"number": 6.561, "median_distance_angstrom": 2.309}}, "Zr": {"O": {"number": 6.089, "median_distance_angstrom": 2.111}}}, "spectrum": {"note": "Near and below the gap it includes the defect states that so fast a quench leaves.", "photon_energy_ev": [4.3, 4.8, 5.3, 5.8, 6.3, 6.8, 7.3, 7.8, 8.3], "epsilon_2": [0.0, 0.0, 0.037, 0.246, 0.879, 1.937, 3.139, 3.894, 4.45]}, "notes_on_the_results": {"remarks": ["2 of the 6 melts showed Bragg peaks at first, and ended amorphous only when cooled again, faster.", "HSE06's highest filled and lowest empty levels at Γ, which may be a defect's, lie 5.13, 5.07, 5.00, 4.94 eV apart in the cells. It puts the six levels on each side of the gap 1.12 eV further apart, on average, than r²SCAN does.", "Tauc's line is fitted to the cells' mean r²SCAN spectrum of independent electrons, raised by that much, where α is 30,000 to 200,000 cm⁻¹. α first reaches 10,000 cm⁻¹ at 5.50 eV and 100,000 cm⁻¹ at 6.25 eV.", "The cells' own indices are 1.995, 1.934, 1.980, 1.970, and those cells' mean density is 4.851 g/cm³."]}, "run_times": ["melt and quench on the learned potential PET-MAD-S 1.6 (with VASP's single points, to correct its pressure), 6 runs (97 to 100 atoms): 4,149 to 9,472 s each on 4 vCPUs (AMD EPYC, Intel Xeon).", "r²SCAN+rVV10 relaxation in VASP, 6 runs (97 to 100 atoms): 246 to 527 s each on 16 vCPUs (AMD EPYC, Intel Xeon).", "r²SCAN response to a field in VASP, 4 runs (97 to 100 atoms): 1,371 to 2,476 s each on 16 vCPUs (AMD EPYC, Intel Xeon).", "r²SCAN+rVV10 force constants in VASP, 4 runs (97 to 100 atoms): 572 to 914 s each on 16 vCPUs (AMD EPYC, Intel Xeon).", "r²SCAN+rVV10 elastic constants in VASP, 6 runs (97 to 100 atoms): 597 to 1,065 s each on 16 vCPUs (AMD EPYC, Intel Xeon).", "HSE06 levels in VASP, 4 runs (97 to 100 atoms): 303 to 348 s each on 16 vCPUs (AMD EPYC).", "r²SCAN optical spectrum in VASP, 4 runs (97 to 100 atoms): 469 to 873 s each on 16 vCPUs (AMD EPYC, Intel Xeon)."]}